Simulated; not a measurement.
{"material": "amorphous SiO₂/largely crystalline HfO₂ with an oxide layer of 75% Sr and 25% Tc", "family": "dipole layers between amorphous silica and largely crystalline hafnia", "design": {"dopant": "Tc", "codopant": "Sr", "share": 75}, "added_cations_1e14_per_cm2": {"Sr": 5.44, "Tc": 1.81}, "method": "Learned potentials made this structure. NEP89 quenched the two films, and PET-MAD relaxed them, and then, with every mass set to 25 u, melted the middle of the stack at 5000 K, held it at 3200 K for 4.5 ps, cooled it to 1400 K in 9 ps and then to 100 K, and relaxed it. r²SCAN at 500 eV (PAW, Γ point, dipole correction) then relaxed it for up to 12 steps, towards 0.12 eV/Å. Atoms tagged 0 stayed where the potentials put them, and those tagged 2 moved as one body. The undoped stacks' and crystalline oxides' values were calculated beforehand in the DFT code, with the same PAW files. A threshold shift is the vacuum step of a blank, which is the same stack with a layer of HfO₂, less this stack's. In trials with Tc alone, no chain of bonds joined the silica to the hafnia in 8 of 11 cells. The shift of such a cell is that of two separate faces with the oxide between them, and not of a bonded gate stack.", "check_against_measurements": "This method missed its check: for six elements, differences between mean shifts were 0.32 V off, where 0.25 was allowed and predicting no change gives 0.44. That supports a large change's direction, and not its size. The other quantities are unchecked. Measured with Sr alone, in other stacks: the most negative of five caps of unknown dose (Kirsch et al., Applied Physics Letters, 2008), whose shifts were 0.25 to 0.6 V in size (Sivasubramani et al., VLSI Symposium 2007). No measured shift was compared for Tc.", "limits": "There is no silicon channel, gate metal or fixed charge, and the layer was put at the interface by hand. The potentials have no explicit long-range electrostatics. PET-MAD's energies favour large dipoles more than r²SCAN's do, so it probably exaggerates differences between layers. The slab's free faces can set its gap. The melt's height is fixed by an assumed volume for each oxide, which the added thickness mostly repeats.", "note": "This is one small glass. Its step scatters from glass to glass by 0.6 to 1.2 V, depending on the layer, so only the mean of many is a prediction. A state's shares are as the DFT code divides it among the atoms, and another division would give other shares.", "zero_of_the_shifts": "The blank only adds HfO₂ to HfO₂, which should shift nothing, yet its vacuum step lies 0.26 ± 0.05 V from that of the stack with no layer, for an unknown cause. So the zero of these shifts is unsure by about that much, and those from the blank were mostly more negative than the measured ones.", "threshold_shift_of_all_cells_V": {"mean": -0.883, "standard_error": 0.09, "cells": 110, "mean_from_the_stack_with_no_layer": -0.602}, "r2SCAN": {"vacuum_step_hafnia_less_silica_eV": -0.403, "slab_gap_eV": 1.542, "highest_filled_state_shares": {"Si": 0.0, "O": 0.93, "Hf": 0.04, "Sr": 0.01, "Tc": 0.01}, "lowest_empty_state_shares": {"Si": 0.0, "O": 0.44, "Hf": 0.01, "Sr": 0.03, "Tc": 0.52}, "threshold_shift_V": -0.559, "largest_force_left_eV_per_angstrom": 0.109, "dopants": {"Sr": {"effective_coordination_number": 5.41, "oxygen_bond_angstrom": 2.502, "share_of_its_oxygens_on_Si": 0.14, "share_of_its_oxygens_on_Hf": 0.75}, "Tc": {"effective_coordination_number": 4.16, "oxygen_bond_angstrom": 1.742, "share_of_its_oxygens_on_Si": 0.0, "share_of_its_oxygens_on_Hf": 0.44}}, "Si_O_Si_bridges": 47, "oxygens_on_one_Si": 2, "O_O_bonds": 0}, "structure_from_the_learned_potentials": {"cell_angstrom": [10.5, 10.5, 30.0], "elements": "Si O Si O O Si Si O Si O O O O Si O Si O O O O Si O Si O O Si Si Si O O O O Si O O Si O O O Si O O O Si O Si O O O O O O O Si Si O O O O O O O Si Si Si O Si O O Si O O Hf Hf Hf Hf Hf O O O Hf Hf O Hf Hf O O O O O O Hf O O O O O O Hf Hf O Hf O O O O O O Hf O O O Hf O Hf O Hf Hf O O O O O Hf O Hf O O O O O Hf Hf O Hf Hf O O O O O O O O O Sr Sr O Tc O O Sr O Sr O O O O Tc Sr O O O Sr O", "tags": "111100101001000000000101111000010101001010100010101100110001111111110011222122222111221121121212111112121112121222121121221212121221122121112122111111111111111111111", "positions_angstrom": [[7.07, 4.784, 9.104], [8.442, 7.156, 17.294], [1.153, 0.814, 11.792], [1.219, 9.907, 12.596], [0.617, 8.298, 5.793], [5.634, 7.336, 8.474], [5.433, 4.344, 11.535], [6.863, 6.361, 8.923], [1.246, 8.491, 11.813], [8.092, 10.269, 7.869], [0.619, 5.64, 5.929], [4.944, 7.824, 9.84], [3.835, 1.949, 5.303], [0.667, 4.243, 6.759], [4.625, 6.351, 7.648], [8.202, 0.136, 6.275], [4.425, 3.103, 7.544], [7.179, 9.641, 5.463], [0.771, 4.534, 8.357], [8.822, 2.155, 8.504], [4.677, 1.736, 8.383], [5.768, 4.196, 9.931], [8.435, 2.931, 7.137], [2.932, 9.386, 9.395], [6.756, 4.89, 12.281], [2.783, 5.123, 11.256], [3.546, 2.314, 11.2], [1.352, 7.004, 6.389], [7.817, 1.752, 6.152], [5.42, 7.312, 5.301], [9.778, 3.491, 6.437], [0.589, 8.75, 10.332], [3.579, 0.453, 5.946], [8.149, 2.811, 12.059], [2.006, 3.444, 6.326], [3.891, 8.815, 10.612], [9.753, 10.49, 5.794], [1.272, 7.04, 8.022], [4.654, 9.859, 11.499], [5.799, 8.831, 5.868], [3.958, 1.632, 9.823], [2.869, 7.014, 5.84], [2.539, 1.569, 12.269], [7.788, 0.97, 8.918], [6.238, 1.427, 8.707], [0.658, 9.84, 6.291], [8.307, 4.573, 10.133], [2.009, 0.063, 5.736], [0.04, 6.062, 10.335], [0.725, 9.852, 7.9], [8.167, 0.641, 10.468], [7.982, 0.495, 13.153], [3.978, 0.544, 7.524], [3.627, 3.347, 6.149], [0.167, 5.964, 11.955], [1.197, 0.715, 10.171], [5.976, 8.555, 7.461], [4.214, 4.76, 5.55], [7.401, 4.099, 7.66], [2.784, 8.004, 11.602], [0.276, 7.45, 12.579], [2.696, 3.598, 10.75], [8.203, 4.372, 11.735], [1.126, 5.903, 9.146], [8.6, 1.262, 11.916], [4.253, 5.404, 11.863], [1.378, 9.796, 9.361], [9.404, 5.128, 12.505], [4.566, 9.791, 5.385], [4.319, 6.324, 6.045], [10.236, 1.472, 12.206], [2.557, 5.93, 9.883], [6.874, 4.406, 23.167], [9.462, 2.652, 24.265], [4.212, 9.655, 24.258], [2.427, 4.514, 19.17], [9.464, 9.652, 24.263], [8.315, 0.906, 24.691], [5.465, 6.153, 22.682], [2.744, 6.154, 22.878], [1.628, 4.406, 23.169], [5.444, 6.205, 20.542], [1.442, 0.769, 21.028], [8.28, 0.671, 18.665], [9.461, 6.151, 24.265], [5.506, 4.408, 24.642], [6.917, 9.555, 19.022], [1.302, 4.536, 20.924], [0.255, 7.907, 24.631], [3.863, 3.266, 19.927], [4.228, 9.556, 18.911], [1.628, 7.906, 23.162], [1.409, 6.395, 18.974], [8.314, 4.406, 24.693], [7.397, 8.169, 14.481], [0.255, 4.401, 24.639], [0.342, 3.902, 18.451], [10.003, 9.536, 15.622], [2.83, 7.891, 19.376], [5.48, 10.398, 17.286], [5.303, 1.516, 18.417], [6.877, 7.9, 23.163], [0.905, 5.405, 16.083], [2.741, 2.657, 22.881], [6.24, 0.857, 21.02], [2.438, 3.477, 17.354], [6.47, 6.53, 18.931], [0.217, 2.648, 22.683], [5.781, 2.622, 20.199], [7.996, 6.151, 22.871], [6.767, 7.88, 21.036], [5.462, 2.663, 22.682], [6.878, 0.905, 23.163], [2.741, 9.656, 22.87], [0.154, 9.767, 20.55], [5.504, 0.907, 24.63], [0.524, 10.1, 17.219], [5.547, 9.47, 20.536], [8.315, 7.898, 24.691], [9.022, 5.764, 19.691], [7.99, 2.657, 22.877], [3.065, 7.909, 24.688], [4.21, 7.521, 14.562], [4.212, 2.657, 24.268], [1.539, 7.952, 21.038], [1.626, 0.905, 23.164], [3.201, 7.546, 17.156], [3.064, 0.904, 24.689], [3.834, 5.942, 19.348], [0.214, 9.656, 22.678], [5.505, 7.906, 24.634], [8.154, 7.704, 19.254], [8.232, 8.673, 16.046], [3.064, 4.408, 24.699], [4.213, 6.156, 24.267], [0.181, 6.346, 20.578], [5.464, 9.651, 22.675], [4.223, 7.924, 20.847], [6.432, 4.424, 20.952], [4.895, 0.355, 15.525], [0.22, 6.15, 22.684], [7.607, 2.599, 19.133], [0.255, 0.9, 24.637], [7.988, 9.652, 22.881], [9.937, 1.222, 17.591], [3.227, 2.002, 15.321], [7.707, 4.83, 17.768], [5.825, 8.31, 16.7], [4.587, 7.181, 16.168], [4.86, 2.87, 12.032], [1.586, 5.269, 12.342], [9.714, 3.011, 20.545], [9.439, 9.338, 18.523], [5.915, 9.725, 13.452], [9.308, 3.668, 16.333], [2.183, 0.487, 16.778], [5.111, 5.566, 16.323], [7.474, 0.07, 16.698], [0.56, 3.868, 16.627], [9.226, 1.436, 15.016], [9.504, 8.034, 20.759], [0.927, 2.702, 15.328], [9.194, 0.648, 20.433], [2.804, 1.173, 19.034], [1.479, 9.426, 18.935]]}, "structure_after_r2SCAN": {"cell_angstrom": [10.5, 10.5, 30.0], "elements": "Si O Si O O Si Si O Si O O O O Si O Si O O O O Si O Si O O Si Si Si O O O O Si O O Si O O O Si O O O Si O Si O O O O O O O Si Si O O O O O O O Si Si Si O Si O O Si O O Hf Hf Hf Hf Hf O O O Hf Hf O Hf Hf O O O O O O Hf O O O O O O Hf Hf O Hf O O O O O O Hf O O O Hf O Hf O Hf Hf O O O O O Hf O Hf O O O O O Hf Hf O Hf Hf O O O O O O O O O Sr Sr O Tc O O Sr O Sr O O O O Tc Sr O O O Sr O", "tags": "111100101001000000000101111000010101001010100010101100110001111111110011222122222111221121121212111112121112121222121121221212121221122121112122111111111111111111111", "positions_angstrom": [[7.073, 4.778, 9.107], [9.04, 6.063, 16.822], [1.156, 0.823, 11.739], [1.104, 9.913, 12.578], [0.617, 8.298, 5.793], [5.634, 7.336, 8.474], [5.436, 4.314, 11.518], [6.863, 6.361, 8.923], [1.2, 8.474, 11.8], [8.092, 10.269, 7.869], [0.619, 5.64, 5.929], [4.953, 7.828, 9.853], [3.835, 1.949, 5.303], [0.667, 4.243, 6.759], [4.625, 6.351, 7.648], [8.202, 0.136, 6.275], [4.425, 3.103, 7.544], [7.179, 9.641, 5.463], [0.771, 4.534, 8.357], [8.822, 2.155, 8.504], [4.677, 1.736, 8.383], [5.767, 4.182, 9.912], [8.435, 2.931, 7.137], [2.951, 9.385, 9.427], [6.753, 4.851, 12.274], [2.768, 5.081, 11.241], [3.563, 2.283, 11.19], [1.352, 7.004, 6.389], [7.817, 1.752, 6.152], [5.42, 7.312, 5.301], [9.778, 3.491, 6.437], [0.583, 8.742, 10.309], [3.579, 0.453, 5.946], [8.07, 2.733, 12.033], [2.006, 3.444, 6.326], [3.895, 8.807, 10.657], [9.753, 10.49, 5.794], [1.272, 7.04, 8.022], [4.69, 9.777, 11.606], [5.799, 8.831, 5.868], [3.963, 1.61, 9.813], [2.869, 7.014, 5.84], [2.598, 1.445, 12.21], [7.788, 0.97, 8.918], [6.238, 1.427, 8.707], [0.658, 9.84, 6.291], [8.297, 4.544, 10.14], [2.009, 0.063, 5.736], [0.025, 6.057, 10.316], [0.725, 9.852, 7.9], [8.184, 0.602, 10.442], [8.15, 0.275, 13.047], [3.978, 0.544, 7.524], [3.627, 3.347, 6.149], [0.144, 5.927, 11.935], [1.193, 0.706, 10.129], [5.976, 8.555, 7.461], [4.214, 4.76, 5.55], [7.401, 4.099, 7.66], [2.748, 8.019, 11.619], [0.232, 7.423, 12.536], [2.66, 3.543, 10.78], [8.195, 4.3, 11.742], [1.119, 5.9, 9.141], [8.631, 1.228, 11.888], [4.248, 5.368, 11.806], [1.39, 9.779, 9.349], [9.427, 5.027, 12.48], [4.566, 9.791, 5.385], [4.319, 6.324, 6.045], [10.264, 1.536, 12.13], [2.552, 5.893, 9.872], [7.56, 3.305, 22.758], [10.147, 1.552, 23.856], [4.896, 8.554, 23.849], [3.116, 3.405, 18.78], [10.149, 8.552, 23.854], [9.0, -0.194, 24.282], [6.15, 5.053, 22.273], [3.429, 5.054, 22.468], [2.313, 3.305, 22.76], [6.128, 5.11, 20.141], [2.148, -0.345, 20.607], [8.976, -0.426, 18.285], [10.146, 5.051, 23.855], [6.191, 3.308, 24.232], [7.591, 8.47, 18.609], [1.985, 3.447, 20.523], [0.94, 6.807, 24.222], [4.521, 2.147, 19.532], [4.913, 8.474, 18.496], [2.313, 6.805, 22.752], [2.097, 5.299, 18.567], [8.999, 3.305, 24.284], [8.016, 7.411, 13.995], [0.94, 3.3, 24.23], [1.076, 2.739, 18.112], [10.621, 8.46, 15.212], [3.514, 6.787, 18.986], [6.162, 9.352, 16.921], [5.955, 0.466, 18.018], [7.562, 6.8, 22.754], [1.515, 4.358, 15.794], [3.426, 1.557, 22.472], [6.934, -0.244, 20.604], [3.122, 2.412, 16.921], [7.118, 5.459, 18.513], [0.902, 1.547, 22.274], [6.448, 1.52, 19.812], [8.681, 5.051, 22.462], [7.458, 6.781, 20.618], [6.147, 1.563, 22.273], [7.563, -0.195, 22.754], [3.426, 8.556, 22.461], [0.856, 8.662, 20.154], [6.189, -0.194, 24.221], [1.187, 8.945, 16.806], [6.235, 8.369, 20.131], [9.0, 6.798, 24.282], [9.709, 4.677, 19.233], [8.675, 1.557, 22.467], [3.75, 6.809, 24.279], [4.932, 6.537, 14.196], [4.897, 1.556, 23.858], [2.23, 6.849, 20.631], [2.31, -0.195, 22.754], [3.928, 6.412, 16.762], [3.75, -0.197, 24.28], [4.515, 4.835, 18.968], [0.898, 8.556, 22.268], [6.19, 6.805, 24.225], [8.84, 6.6, 18.822], [8.843, 7.646, 15.64], [3.749, 3.308, 24.289], [4.898, 5.055, 23.858], [0.863, 5.248, 20.162], [6.149, 8.551, 22.266], [4.911, 6.832, 20.442], [7.117, 3.326, 20.522], [5.527, -0.733, 15.17], [0.905, 5.05, 22.275], [8.285, 1.485, 18.737], [0.94, -0.2, 24.228], [8.672, 8.552, 22.472], [10.653, 0.095, 17.226], [3.808, 0.843, 14.797], [8.309, 3.731, 17.381], [6.54, 7.252, 16.328], [5.322, 6.125, 15.777], [4.87, 2.843, 12.008], [1.58, 5.274, 12.315], [10.371, 1.913, 20.168], [10.091, 8.211, 18.088], [6.479, 8.96, 13.053], [9.968, 2.575, 16.041], [2.795, -0.631, 16.307], [5.898, 4.522, 15.85], [8.148, -0.95, 16.319], [1.221, 2.787, 16.284], [9.892, 0.355, 14.733], [10.193, 6.933, 20.331], [1.57, 1.702, 14.928], [9.894, -0.464, 20.041], [3.448, 0.078, 18.574], [2.163, 8.307, 18.519]]}, "run_times": ["melt and quench of 2 cells with the learned potential PET-MAD, 64 runs (165 atoms): 2,570 to 5,866 s each on 4 vCPUs (AMD EPYC, Intel Xeon).", "r²SCAN relaxation, 127 runs (165 atoms): 171 to 1,228 s each on 16 vCPUs (AMD EPYC, Intel Xeon).", "HSE06 single point, 4 runs (165 atoms): 699 to 2,235 s each on 16 vCPUs (AMD EPYC, Intel Xeon)."]}